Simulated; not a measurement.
{"formula": "Ca2GaGe3", "space_group": "Fmmm", "property": "orbital make-up of the electronic states", "method": {"name": "r²SCAN, with Löwdin's projections of the states", "program": "our DFT code", "known_error": "In our tests on 61 crystals, our DFT code and VASP agreed within 0.05 eV on a centre and 1 point on a share nine times in ten, but another choice of orbitals often changes a share by 10 to 60% of itself, and typically moves a centre by 0.1 eV, or by 0.3 for an early metal's d and 0.7 for a metal's p."}, "notes": ["Our DFT code projects the states on free atoms' orbitals, made orthogonal by Löwdin's method, and our own script averages over energy, so counts and shares are approximate.", "A shell's centre is the mean energy of the middle 80% of its filled states, over all its element's atoms, and its marks are the means around their 10% and 90% points. Its count includes its share of the bonds, so a formally empty shell has one too.", "Energies are from the Fermi level, and states are counted down to −17 eV. A shell may have gaps between its marks, so its centre is a mean and needn't be a level. Weight in a distant band can pull a mark far out, and the centre too.", "Densities of states are of both spins, and are converged to about 5%, except beside narrow peaks and in dips. Those at the Fermi level are averaged over about 0.1 eV, so beside a steep edge they take in its tail.", "The rest of the states lies in shells that aren't named, such as most elements' outer s, or in no orbital, as between the atoms. Most metals' empty p shells aren't projected on, so their neighbours' counts and shares take in part of that weight.", "The empty d shell of Ca is projected on for the shares, and not for the counts.", "The d shell of Ca is wide enough to take in part of the neighbours' states, so its weight at the Fermi level can be too high."], "structure": {"cell": {"a": 8.115, "b": 8.61, "c": 15.727}, "sites": [["Ca", "8f", 0.25, 0.25, 0.25], ["Ca", "8h", 0, 0.2436, 0], ["Ga", "8i", 0, 0, 0.3331], ["Ge", "8i", 0, 0, 0.1747], ["Ge", "16n", 0.2501, 0, 0.083]], "relaxed_in": "r²SCAN", "starting_structure": "a calculated one from the Alexandria database"}, "values": {"filled_shells": {"Ga 4s": {"electrons_per_atom": 1.2, "centre_eV": -7.21, "lower_mark_eV": -10.8, "upper_mark_eV": -2.1}, "Ga 4p": {"electrons_per_atom": 2.5, "centre_eV": -3.49, "lower_mark_eV": -9.3, "upper_mark_eV": -0.6}, "Ge 4s": {"electrons_per_atom": 1.4, "centre_eV": -8.83, "lower_mark_eV": -11.3, "upper_mark_eV": -2.7}, "Ge 4p": {"electrons_per_atom": 3.2, "centre_eV": -3.17, "lower_mark_eV": -7.7, "upper_mark_eV": -0.8}}, "states_at_the_fermi_level_per_eV_per_atom": 0.35, "mean_states_per_eV_per_atom_in_ranges_from_the_fermi_level": {"−1.5 to 0 eV": 0.39, "−0.3 to 0 eV": 0.4, "0 to 0.3 eV": 0.33, "0 to 1.5 eV": 0.38}, "shares_at_the_fermi_level_percent": {"Ge 4p": 37, "Ca 3d": 27, "Ga 4p": 14, "Ge 4s": 13, "Ga 4s": 4, "the rest": 5}, "states_at_the_fermi_level_per_eV_per_atom_of_its_element": {"Ca 3d": 0.28, "Ga 4s": 0.079, "Ga 4p": 0.3, "Ge 4s": 0.088, "Ge 4p": 0.26}}, "ground_state": {"method": "r²SCAN", "program": "our DFT code", "energy_above_hull_meV_per_atom": 115, "magnetic_order": "none"}, "notes_on_the_results": {"notes": ["Within 1.5 eV of the Fermi level the density of states, per eV and atom and averaged over about 0.1 eV, is highest (0.53) at +1.45 eV. Within 1.5 eV of the Fermi level it is lowest (0.33) at +0.20 eV."]}, "run_times": {"this_property": ["Our DFT code, r²SCAN single point with density of states, 2 runs (12 atoms, 7×7×7 k-mesh, 12×12×12 k-mesh for the density of states): 93 s to 1.8 min each on 16 vCPUs (Intel Xeon).", "Of these, the runs added for the analysis of the shells (methods run: r²SCAN) used 25 vCPU-minutes.", "Of these, the runs added for the analysis of the Fermi level (methods run: r²SCAN) used 29 vCPU-minutes.", "A calculation may also rest on runs that weren't added for it."]}}